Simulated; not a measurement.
{"formula": "BiMg2VO6", "space_group": "Pnma", "property": "the electronic and static permittivities, Born charges and optical vibrations at Γ", "method": {"name": "the dielectric response, starting from the crystal as relaxed in HSE06", "program": "our DFT code", "run_in": "HSE06", "by_quantity": ["birefringence: HSE06, of the electrons alone, at long wavelengths; in size", "refractive index: HSE06, of the electrons alone, at long wavelengths"], "in_general": "Perturbation theory gives the electronic permittivity and, except in most magnets, the Born charges. Where it can't take the ground state's functional, another stands in. Harmonic vibrations give the ions' part. Against measurements, r²SCAN's electronic permittivity was typically 5% off (HSE06's 2%), at worst 31% high or 66% low, and the top frequency 3%. Across 120 crystals, r²SCAN's static permittivity was typically 4% off below 20, and 21% above. Our DFT code gives the electrons' response and force constants. A repeat uses VASP. Our own scripts take slopes where runs give only forces or Berry phases, impose symmetry and sum rules, find the modes, and apply Gonze and Lee's formulas.", "caveats": ["Our DFT code calculated the response to a field and the vibrations at Γ by perturbation theory in HSE06, for the relaxed crystal. The force constants come from a coarser k-mesh than usual, and are corrected by the change that r²SCAN shows between the two. The field's k-mesh was a little too coarse. So the response is corrected by two thirds of the change that r²SCAN shows from that mesh to a converged one, since HSE06's electronic permittivity changed by about that share in our tests.", "Those differ slightly, which adds to the error of any difference between the runs, and can by itself fail a check."]}, "structure": {"cell": {"a": 12.333, "b": 5.441, "c": 7.909}, "sites": [["Bi", "4c", 0.0904, 0.25, 0.0099], ["Mg", "4c", 0.4062, 0.25, 0.1877], ["Mg", "4c", 0.4136, 0.25, 0.8022], ["V", "4c", 0.1989, 0.25, 0.4836], ["O", "4c", 0.2622, 0.25, 0.2973], ["O", "4c", 0.2904, 0.25, 0.6396], ["O", "8d", 0.0057, 0.5021, 0.8308], ["O", "8d", 0.1184, 0.5078, 0.4941]], "relaxed_in": "HSE06", "starting_structure": "a calculated one from the Materials Project"}, "values": {"electronic_permittivity": 3.55, "static_permittivity": 11.7, "refractive_index": 1.885, "birefringence": 0.141, "lowest_optical_vibration_at_Γ_in_cm⁻¹": 37, "highest_vibration_at_Γ_without_the_longitudinal_shift_in_cm⁻¹": 1008, "highest_vibration_at_Γ_with_the_longitudinal_shift_in_cm⁻¹": 1008}, "notes_on_the_results": {"notes": ["Our DFT code calculated the response to a field and the vibrations at Γ by perturbation theory in HSE06, for the relaxed crystal. The force constants come from a coarser k-mesh than usual, and are corrected by the change that r²SCAN shows between the two. The field's k-mesh was a little too coarse. So the response is corrected by two thirds of the change that r²SCAN shows from that mesh to a converged one, since HSE06's electronic permittivity changed by about that share in our tests. Uncorrected, its mean is 3.53.", "Electronic permittivity ε∞, with the ions held: 3.40 along a, 3.90 along b and 3.36 along c, with a mean of 3.55. Well below the gap and above the vibrations, the mean gives a refractive index of 1.885, and the birefringence is 0.141.", "Born charges in e, as means over directions, with their range over an element's sites: Bi +3.42, Mg +2.36 to +2.37, V +3.63, O −2.09 to −1.74.", "Static permittivity, with the ions free and the cell held: 7.84 along a, 17.2 along b and 10.1 along c, with a mean of 11.7. Of the 8.15 that the ions add to the mean, 2.06 comes from the vibration at 67 cm⁻¹ (kinetic energy 40% O, 37% Bi and 18% V), 1.08 from that at 307 cm⁻¹ (86% O and 14% Mg) and 0.72 from that at 413 cm⁻¹ (72% O and 23% Mg). The polar vibrations' mean frequency, weighted by what each adds and taken over inverse squares, is 106 cm⁻¹.", "Optical vibrations at Γ, without the longitudinal shift, run from 37 to 1008 cm⁻¹, and number 117. The lowest one's kinetic energy is 83% Bi and 10% O, and the highest one's 79% O and 19% V. With the field that a long polar wave brings, the polar vibrations reach 1001 cm⁻¹ at most, so the highest frequency is still the 1008 of one that isn't polar."]}, "run_times": {"this_calculation": ["Our DFT code, HSE06 DFPT Γ-point phonons with their ground state (40 atoms, 8 k-points): 15 min on 32 vCPUs (Intel Xeon).", "Our DFT code, r²SCAN DFPT Γ-point phonons with their ground state, 2 runs (40 atoms): 51 s (8 k-points) and 1.9 min (24 k-points) on 16 vCPUs (AMD EPYC).", "Our DFT code, HSE06 single point (40 atoms, 6 k-points): 42 s on 16 vCPUs (Intel Xeon).", "Our DFT code, HSE06 DFPT permittivity and Born charges with their ground state (40 atoms, 6 k-points): 13 min on 16 vCPUs (AMD EPYC).", "Our DFT code, r²SCAN DFPT permittivity and Born charges with their ground state (40 atoms, 6 k-points): 71 s on 16 vCPUs (AMD EPYC).", "Our DFT code, r²SCAN DFPT permittivity and Born charges with their ground state (40 atoms, 24 k-points, further k-points of its own for the field's response): 1.7 min on 16 vCPUs (Intel Xeon).", "Together these used 13 vCPU-hours."]}}